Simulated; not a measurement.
{"formula": "Rb2NaZnCl5", "space_group": "Cmc2_1", "property": "relaxed structure and formation energy", "method": {"name": "r²SCAN+rVV10", "program": "dft"}, "notes": ["A learned potential took the relaxation's first steps, and DFT finished it. No distortion of lower symmetry was looked for, except any that an order of spins or orbitals brings, so the crystal may be unstable against one.", "The hull is built from a list of measured and predicted phases of these elements, in the same method. Most of those were relaxed by a learned potential and then loosely by DFT, which in a few left the potential's cell as it was.", "A label such as Rb1 counts that element's sites, in the structure's order.", "The formation energy is relative to bcc Rb, bcc Na, hcp Zn and Cl₂ molecules.", "Our list of phases has no other structure of this formula, so none was compared.", "The gap of a halide in r²SCAN+rVV10 is typically 25 to 35% too narrow, by our tests."], "structure": {"cell": {"a": 4.044, "b": 18.296, "c": 13.4}, "sites": [["Rb", "4a", 0, 0.1223, 0], ["Rb", "4a", 0, 0.1398, 0.3627], ["Na", "4a", 0, 0.214, 0.6556], ["Zn", "4a", 0, 0.4422, 0.2531], ["Cl", "4a", 0, 0.0425, 0.6655], ["Cl", "4a", 0, 0.2972, 0.0253], ["Cl", "4a", 0, 0.322, 0.3002], ["Cl", "4a", 0, 0.3598, 0.6794], ["Cl", "4a", 0, 0.5017, 0.3987]], "relaxed_in": "r²SCAN+rVV10", "before_relaxation": {"source": "a calculated one from the Alexandria database", "space_group": "Cmc2_1", "cell": {"a": 4.081, "b": 19.734, "c": 13.788}, "sites": [["Rb", "4a", 0, 0.1303, 0], ["Rb", "4a", 0, 0.1331, 0.3615], ["Na", "4a", 0, 0.2121, 0.6473], ["Zn", "4a", 0, 0.4368, 0.2572], ["Cl", "4a", 0, 0.0431, 0.6712], ["Cl", "4a", 0, 0.2966, 0.0159], ["Cl", "4a", 0, 0.3241, 0.2944], ["Cl", "4a", 0, 0.3486, 0.6785], ["Cl", "4a", 0, 0.4951, 0.3978]]}}, "values": {"formation_energy_eV_per_atom": -1.966, "energy_above_hull_meV_per_atom": 59, "cohesive_energy_eV_per_atom": 3.19, "band_gap_eV": 3.77, "gap_is_direct": true, "least_direct_gap_eV": 3.77, "density_g_per_cm3": 2.92, "volume_Å3_per_atom": 27.54, "magnetic_order": "none", "dimensions_of_bonding": 3, "is_polar": true, "nearest_neighbours_Å": {"Zn–Cl": 2.23, "Na–Cl": 2.68, "Rb–Cl": 3.16}, "neighbours": {"Rb1": "8 Cl at 3.16 to 3.74 Å", "Rb2": "7 Cl at 3.18 to 3.44 Å", "Na": "6 Cl at 2.68 to 3.14 Å [NaCl₆ octahedron, uneven bonds, angles 75 to 99°]", "Zn": "4 Cl (1 at 2.23, 1 at 2.29 and 2 at 2.35 Å) [ZnCl₄ tetrahedron, angles 103 to 118°]", "Cl1": "2 Zn at 2.35 Å (118° apart), 1 Na at 3.14 Å and 1 Rb at 3.74 Å", "Cl2": "2 Na at 2.68 Å (98° apart) and 3 Rb (2 at 3.19 and 1 at 3.22 Å)", "Cl3": "1 Zn at 2.29 Å, 2 Na at 2.88 Å and 3 Rb (1 at 3.44 and 2 at 3.51 Å)", "Cl4": "1 Na at 2.69 Å and 4 Rb (2 at 3.16 and 2 at 3.18 Å)", "Cl5": "1 Zn at 2.23 Å and 4 Rb (2 at 3.27 and 2 at 3.33 Å)"}, "shortest_distances_of_other_pairs_Å": {"Na–Zn": 3.74}, "lowest_mixture_of_other_formulas": [{"formula": "Rb2ZnCl4", "space_group": "Pnma", "share_of_atoms": 0.778, "formation_energy_eV_per_atom": -1.991, "structure_is_from": "the Materials Project"}, {"formula": "NaCl", "space_group": "Fm-3m", "share_of_atoms": 0.222, "formation_energy_eV_per_atom": -2.147, "structure_is_from": "the Materials Project"}], "energy_above_that_mixture_meV_per_atom": 59}, "notes_on_the_results": {"notes": ["Through its 6 Cl, Na shares edges with 2 Na and 2 Zn. Through its 4 Cl, Zn shares edges with 2 Na, and corners with 2 Zn (Zn–Cl–Zn 118°). That count leaves out Rb.", "No moments survive from a start with parallel spins.", "The band gap is direct, at Γ."], "on_the_method": {"known_error": "On compounds with a large volume per atom in our tests, it missed measured formation enthalpies by 0.06 eV per atom and volumes by 1.7% on average. Its competing phases and elements may have used any of our builds. Put on one zero, their energies agreed within 0.13 meV per atom in nine of ten, but about one magnetic run in fifty ended in another state."}}, "run_times": {"relaxation_and_ground_state": ["The learned potential PET-MAD, first guess at the structure, which DFT may not use (18 atoms): 19 s on 4 vCPUs (AMD EPYC).", "r²SCAN+rVV10 single point (18 atoms, 20 k-points, spin-polarised): 55 s on 4 vCPUs (Intel Xeon).", "r²SCAN+rVV10 single point (18 atoms, 80 k-points): 18 s on 16 vCPUs (Intel Xeon).", "r²SCAN+rVV10 relaxation (18 atoms, 20 k-points, 7 steps): 21 s on 16 vCPUs (Intel Xeon).", "r²SCAN+rVV10 single point with band energies (18 atoms, 20 k-points, bands at 54 k-points): 25 s on 16 vCPUs (Intel Xeon).", "r²SCAN+rVV10 single point with band energies (18 atoms, 20 k-points, bands at 5 k-points): 21 s on 4 vCPUs (Intel Xeon).", "Together these used 23 vCPU-minutes."]}}